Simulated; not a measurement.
{"formula": "AuAl", "space_group": "P2_1/m", "property": "optical response and colour of a metal", "method": {"name": "r²SCAN", "program": "dft", "known_error": "In our tests on 21 metals, its reflectance near 633 nm missed the measured one by 4 percentage points in the median, but by 19 to 28 in copper, TiN and AuAl₂, and in an earlier test by 38 in VN."}, "notes": ["The spectrum is that of independent particles, without local fields or spin–orbit coupling. The free electrons' damping isn't calculated, but taken as 0.1 eV. The transitions between bands are smeared by 0.1 eV, and their lifetimes, which would smooth peaks and dips, are left out.", "A reflectance is a flat surface's at normal incidence, and the colour is that of its mirror reflection in daylight. They and ε are means over polarisations. The film is free-standing and has that mean ε, and the sunlight is AM1.5G. The sphere is far smaller than the wavelength, and a value for a range is a mean over photon energy. The dip is the lowest clear local minimum from 390 to 750 nm, and its place is only rough.", "r²SCAN puts the filled d bands of Au too high, so any transitions from them begin too low, in a true metal by some tenths of an eV.", "The lowest plasmon is taken as the first energy at which ε₁ rises through zero with an ε₂ under 2, or under 5 if that zero is sharp. The strongest peak of energy loss can lie far higher. Over 8 eV ε₁ often grazes zero, so the plasmon can be many eV wide, and another zero could have counted. Its energy hasn't been tested against measurement."], "values": {"unscreened_plasma_energy_of_free_electrons_eV": 6.43, "least_unscreened_plasma_energy_over_polarisations_eV": 5.15, "polarisation_of_plasmon_and_onset": "in the direction in which the crystal conducts best", "lowest_plasmon_eV": 13.08, "interband_onset_eV": null, "reflectance_percent": {"450 nm": 62, "550 nm": 58, "633 nm": 61, "650 nm": 61}, "permittivity_at_633_nm": {"ε1": -0.7, "ε2": 26}, "dip_in_reflectance": {"wavelength_nm": 520, "reflectance_percent": 58}, "interband_ε2": {"0.5 eV": 34, "0.75 eV": 17, "1 eV": 16, "1.25 eV": 19, "1.5 eV": 24, "2 eV": 25, "3 eV": 20, "5 eV": 4.8}, "plasmonic_quality_−ε1/ε2_at_633_nm": 0.03, "colour_CIELAB": {"L*": 81, "a*": 3, "b*": -3, "C*": 4}, "sunlight_absorbed_by_an_opaque_piece_percent": 36, "daylight_through_a_10_nm_film_percent": 18, "width_of_hyperbolic_range_eV": 0.0, "absorption_of_a_small_sphere_in_water_um2_per_um3": {"400 to 700 nm": 11, "700 to 1350 nm": 4.9}, "mean_interband_ε2_from_800_to_2500_nm": 20}, "structure": {"cell": {"a": 6.339, "b": 3.378, "c": 6.403, "beta": 92.9}, "sites": [["Au", "2e", 0.1879, 0.25, 0.5068], ["Au", "2e", 0.3084, 0.25, 0.9769], ["Al", "2e", 0.5475, 0.25, 0.3212], ["Al", "2e", 0.9193, 0.25, 0.8196]], "relaxed_in": "r²SCAN", "starting_structure": "a calculated one from the Materials Project"}, "ground_state": {"method": "r²SCAN", "program": "dft", "energy_above_hull_meV_per_atom": null, "magnetic_order": "none"}, "notes_on_the_results": {"notes": ["The DFT code found the electrons' ground state again for the spectrum, with its own PAW datasets, at the structure that an earlier build had relaxed. The spectrum's ε₁ includes, at each photon energy, the part from the empty bands above those that are summed, and from the atoms' cores where their datasets allow that.", "The free electrons' plasma energy is 6.43 eV (7.8 along c, 6.0 along b and 5.2 perpendicular to the bc plane). The plasmon is given for light polarised in the direction in which the crystal conducts best. With the transitions between bands, the lowest plasmon lies at 13.08 eV, where that polarisation's ε₁ rises through zero and ε₂, with the free electrons' part, is 1.8.", "Up to 8 eV, the mean ε₂ of the transitions between bands has a local peak of 26 at 1.9 eV. For light polarised in the direction in which the crystal conducts best, the ε₂ of the transitions between bands is already over 1 at 0.3 eV, the lowest energy that is looked at, so no onset is given. A clear window, in which it stays under 1 just above the plasmon, is looked for only where the plasmon lies under 5 eV.", "At 633 nm, by axis, ε is −12 + 18i nearly perpendicular to the ab plane, 2.5 + 36i along b and 7.3 + 26i at 6° from a. Depending on the polarisation, the reflectance runs from 54 to 67%, a contrast of 13 points.", "The absorption of a small sphere of it in water has no strong, clear peak between 0.5 and 5 eV, but rises to 112 μm² per μm³ by 5 eV. The sphere's plasmon needs ε₁ near −3.5 and a small ε₂.", "From 1.01 eV to 2.79 eV, ε₁ is negative for one polarisation and positive for another. But to count as hyperbolic it has to be larger in size than ε₂ in both, and no such range is 0.05 eV wide. Within that stretch it comes nearest at 1.28 eV, where ε is −22 + 27i at 3° from c and 14 + 19i nearly perpendicular to the bc plane."]}, "run_times": {"this_property": ["r²SCAN single point with independent-particle optics (8 atoms, 450 k-points, 43 empty bands, k·p interpolation between 225 of the k-points): 76 s on 16 vCPUs (Intel Xeon)."]}}